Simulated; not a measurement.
{"formula": "Mg2RhIn3", "space_group": "P6_3/mmc", "property": "electric field gradients and quadrupole couplings", "method": {"name": "r²SCAN", "program": "dft", "known_error": "In our tests on 74 crystals, 83 quadrupole couplings of various elements lay typically 10% from the measured ones, and within 25% four times in five, though small ones can be far off."}, "notes": ["The gradients are for atoms at rest. Vzz is the tensor's principal value of largest size. A coupling is the size of eQVzz/h, for the isotope's tabulated quadrupole moment Q (Stone, IAEA, INDC(NDS)-0833, 2021).", "Spin–orbit coupling is left out, which can move the gradients at and beside In. In our tests it moved some heavy elements' by next to nothing, and Bi's in Bi₂Se₃ by over half."], "caution": "Some of these results are doubtful; see the notes after them.", "values": {"sites": {"Mg": {"Vzz_1e21_V_per_m2": -0.02}, "Rh": {"Vzz_1e21_V_per_m2": null}, "In": {"Vzz_1e21_V_per_m2": -10.8, "asymmetry": 0.86, "Vzz_axis": "along c", "isotope": "115In", "quadrupole_coupling_size_MHz": 202, "highest_NQR_line_MHz": 31.5}}}, "structure": {"cell": {"a": 5.794, "c": 8.677}, "sites": [["Mg", "4f", "1/3", "2/3", 0.0566], ["Rh", "2a", 0, 0, 0], ["In", "6h", 0.8327, 0.6654, 0.25]], "relaxed_in": "r²SCAN", "starting_structure": "a guess, made by putting other elements into a known structure and scaling its cell"}, "ground_state": {"method": "r²SCAN", "program": "dft", "energy_above_hull_meV_per_atom": 158, "magnetic_order": "none"}, "notes_on_the_results": {"notes": ["In 10²¹ V/m², Vzz comes out as +0.44 (asymmetry 0.00) at Rh. That isn't given as a value, since it changes much with the k-points.", "By Löwdin's projections, In's p orbital along the axis of Vzz holds 1.07 electrons, and the two across it 0.80 each on average. These counts move charge from anions to cations, so they compare only between sites with like neighbours, and to about 0.03 electron. In our tests such counts followed large changes of a gradient, but not always those of about 10%.", "At Mg, a coarser mesh of k-points may change the gradient by up to a quarter, or by 0.04 × 10²¹ V/m² where it is small.", "At Mg the asymmetry comes out as 0.00, and 25Mg's coupling and highest NQR line as 0.111 and 0.033 MHz. Only Vzz is given as a value, and it shows only that the gradient is near zero, since in a metal so small a one may be mostly the k-mesh's noise.", "Where the asymmetry is near 1, Vzz's sign and axis say little.", "The remaining notes are on the crystal's structure and ground state.", "The crystal lies 158 meV per atom above another structure of this formula, one built by analogy with a form of CeMgRhIn₃, in space group Pmma."]}, "run_times": {"this_property": ["r²SCAN single point with electric field gradients (12 atoms, 968 k-points): 14 s on 16 vCPUs (Intel Xeon).", "r²SCAN single point with electric field gradients (12 atoms, 486 k-points): 27 s on 4 vCPUs (Intel Xeon).", "r²SCAN single point (12 atoms, 486 k-points): 37 s on 4 vCPUs (Intel Xeon).", "Together these used 8.0 vCPU-minutes."]}}